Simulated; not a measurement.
{"formula": "Ta3CoRu2", "space_group": "Cmmm", "property": "Mössbauer parameters", "of": {"nucleus": "99Ru"}, "method": {"name": "r²SCAN", "program": "dft", "known_error": "In our tests its isomer shifts missed 11 measured ones by 0.06 mm/s on average, of a range of 1.9."}, "notes": ["The parameters are for atoms at rest. Velocities are for the γ ray of 89.4 keV. The coupling is eQVzz, for the excited level's tabulated quadrupole moment Q of +231 mb (Stone, IAEA, INDC(NDS)-0833, 2021). A site's number counts its element's sites in the structure's order.", "The hyperfine field rests on the calculated magnetic order, leaves out its orbital and dipolar parts, which can be as large, and isn't given as a value. In our tests on two oxides, with parallel spins, it was 0.9 and 2.9 times the measured one.", "The isomer shift is against Ru metal, from the density at the nucleus by a straight line that is fitted to the measured shifts of 11 sites. Four of those are complex ions, which we calculated in salts of our own choice. We haven't compared this nucleus's calculated couplings with measured ones.", "Spin–orbit coupling is left out, which can move the gradients at and beside Ta. In our tests it moved some heavy elements' by next to nothing, and Bi's in Bi₂Se₃ by over half.", "The gradients are those of the magnetic state, whose order, uneven filling of the orbitals or slight distortion can give a site a gradient or an asymmetry that the structure's symmetry forbids.", "Where the asymmetry is near 1, the signs and Vzz's axis say little.", "The remaining notes are on the crystal's structure and ground state.", "r²SCAN puts the magnetic metals Cr, Fe and Co too low in energy beside many of their compounds, so one that has been made can seem unstable, most of all where that element is among its competing phases.", "r²SCAN can give a metal moments that are too large, or that the real one lacks, and can choose the wrong order."], "caution": "The crystal's structure or ground state is in some doubt; see the notes after the results.", "values": {"sites": {"Ru1": {"isomer_shift_mm_per_s": 0.14, "quadrupole_coupling_mm_per_s": 0.32, "Vzz_1e21_V_per_m2": 4.17, "asymmetry": 0.29, "Vzz_axis": "along c", "contact_hyperfine_field_T": null}, "Ru2": {"isomer_shift_mm_per_s": -0.11, "quadrupole_coupling_mm_per_s": -0.15, "Vzz_1e21_V_per_m2": -1.94, "asymmetry": 0.87, "Vzz_axis": "along b", "contact_hyperfine_field_T": null}, "Ru3": {"isomer_shift_mm_per_s": 0.04, "quadrupole_coupling_mm_per_s": -0.38, "Vzz_1e21_V_per_m2": -4.96, "asymmetry": 0.26, "Vzz_axis": "along c", "contact_hyperfine_field_T": null}}, "mean_isomer_shift_mm_per_s": 0.03}, "structure": {"cell": {"a": 4.413, "b": 13.314, "c": 6.248}, "sites": [["Ta", "4k", 0, 0, 0.2493], ["Ta", "8n", 0, 0.3279, 0.2391], ["Co", "4i", 0, 0.1592, 0], ["Ru", "2b", 0.5, 0, 0], ["Ru", "2c", 0.5, 0, 0.5], ["Ru", "4j", 0, 0.1638, 0.5]], "relaxed_in": "r²SCAN", "starting_structure": "a calculated one from the Alexandria database"}, "ground_state": {"method": "r²SCAN", "program": "dft", "energy_above_hull_meV_per_atom": 59, "magnetic_order": "antiferromagnetic", "kind_of_order_is_decided_in_this_method": false}, "notes_on_the_results": {"notes": ["At Ru1 the calculation gives a contact hyperfine field of zero.", "At Ru2 the calculation gives a contact hyperfine field of zero.", "At Ru3 the calculation gives a contact hyperfine field of size 11.4 T.", "By Löwdin's projections, Ru1's d orbitals hold 7.30 electrons, and dxy + dx²−y² − (dxz + dyz)/2 − dz² is −0.02, with z along the axis of Vzz; Ru2's d orbitals hold 7.36 electrons, and dxy + dx²−y² − (dxz + dyz)/2 − dz² is −0.03, with z along the axis of Vzz; Ru3's d orbitals hold 7.33 electrons, and dxy + dx²−y² − (dxz + dyz)/2 − dz² is 0.00, with z along the axis of Vzz. These counts move charge from anions to cations, so they compare only between sites with like neighbours, and to about 0.03 electron. A positive imbalance makes Vzz more positive, but uneven p orbitals, which aren't counted, often outweigh it.", "The remaining notes are on the crystal's structure and ground state.", "The magnetic order is undecided, since the lowest states are too close to rank with confidence."]}, "run_times": {"this_property": ["r²SCAN single point with electric field gradients, 2 runs (12 atoms, spin-polarised): 51 s (480 k-points) and 2.6 min (1,050 k-points) on 16 vCPUs (AMD EPYC).", "r²SCAN single point (12 atoms, 480 k-points, spin-polarised): 98 s on 16 vCPUs (AMD EPYC).", "Together these used 82 vCPU-minutes."]}}